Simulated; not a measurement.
{"subject": "A step of wet etching: the Ge–H bond of Ge(GeH₃)(SiH₃)₂–H, attacked in water by HF, with 3 further water molecules", "context": "The cluster is a free molecule that stands for one site of SiGe, with no lattice to hold it. The etchant is met in dilute HF. Clusters and etchants are crossed systematically, so this needn't be a workable etch, and one step's rate isn't a film's etch rate.", "cluster_smiles": "[SiH3][Ge:1]([SiH3])([GeH3])[H:2]", "etchant_smiles": "[FH:3]", "numbered_atoms": "1 is the centre, 2 leaves it, and 3 or an atom like it attacks. Protons on N, O, S and halogens are free to move, so the names are of the starting forms.", "total_charge": 0, "method": {"search": "A learned potential (OrbMol-v2), with a correction for the solvent that we fitted to DFT, searched at random for the complexes, intermediates and saddles, with protons passing directly or by way of the other molecules. It kept only paths on which the named etchant breaks the named bond, though a water may bind the centre too, and which leave the cluster's other bonds whole. So an attack by another of the molecules, on another bond or on a capping group may be faster. Most of that search ran on a quicker network that we taught to copy the potential, which then refined the lowest. All structures are closed shells, so no path by way of radicals, or of the solid's own electrons and holes, was searched.", "structures_and_vibrations": "B3LYP-D4 in PySCF, in a C-PCM continuum of water with SMD's radii (but at least 2 Å for metals), then converged the lowest candidates, followed each saddle downhill to both its ends by relaxations in short steps, and gave the vibrations, by differences of its forces. Its basis is def2-SVP on H to F, and def2-TZVP on heavier atoms without the main groups' f functions, with diffuse functions on N, chalcogens and halogens. Every structure, vibration and energy here is from DFT or beyond. ", "energies": "Final energies are single points by PySCF, in the def2-TZVPD basis with density fitting, in SMD's continuum of water at 25 °C, with SMD18's radii for Br and I and at least 2 Å for each metal. Elements past Kr have def2's scalar-relativistic core potentials, and there is no other relativity, no spin–orbit coupling and no counterpoise correction. The second continuum is C-PCM, with 1.2 times the van der Waals radii (1.32 Å for H, and at least 2.4 Å for metals) and no surface tensions. The values in a vacuum are on the same structures. There most ions with two or more negative charges don't bind their last electrons, which only the basis holds in. CCSD(T) is a composite estimate of its basis limit in a vacuum, with ωB97M-V's solvation energy added: Hartree–Fock in quadruple zeta, MP2's correlation extrapolated from triple and quadruple zeta (both by PySCF), and Psi4's DLPNO-CCSD(T) less its local MP2 in triple zeta, with its normal cut-offs, but for a tight one on pairs and looser ones on triples. The bases are jun-cc-pV(n+d)Z for H, B to F and Al to Cl, cc-pwCVnZ for the d block, and aug-cc-pwCVnZ less its highest diffuse shell for the heavier p block, with core potentials from Cu on. The d block's outer cores and the heavier p block's d shells are correlated, and other cores are frozen. On 14 small reactions of ours, the local approximation was 0.014 eV (0.6% of their mean size) from canonical CCSD(T) on average, and at most 0.04 eV (3%), and bound every complex a little too weakly.", "charges_and_bond_orders": "Charges, Wiberg's bond orders (both in intrinsic atomic orbitals) and frontier levels are ωB97M-V's in SMD. Atoms are numbered by their lines in that point's own structure, and angles are in degrees.", "free_energies": "A free energy adds to each method's energy the zero-point and thermal terms of a rigid rotor and harmonic oscillator, with Grimme's free-rotor entropy for soft modes, at 1 mol/L. Each state is the lowest arrangement that was found for it, with no symmetry number or entropy of conformers, so values are for one bond. Changes of conformer and of hydrogen bonds, the moves of protons away from an intermediate's centre or within the reactants' and products' complexes, and a metal's uptake of water are all taken to be fast.", "barriers_and_rates": "The barrier is the largest rise in free energy along the path, from the separate reactants, their complex, or any intermediate that is reached before that rise's top. B3LYP-D4, with estimated thermal terms, judges which minima off the path are so reached. But where such a minimum seemed deep enough to raise the barrier, and its way in lay within about 30 kJ/mol of that top, ωB97M-V at 25 °C settles it for all methods. Every method's barrier is along the path that is lowest by ωB97M-V, which needn't be its own lowest. Rates are Eyring's, with no tunnelling or recrossing. The continuum is that of pure water at 25 °C at every temperature, which is a rough stand-in for a hot or concentrated bath, and its own entropy is counted in the energy. Bringing molecules together costs a gas's entropy here, so a barrier from the separate reactants probably grows too fast with temperature, by roughly 15 kJ/mol in 100 K, and these rates give no reliable activation energy."}, "known_errors": "These calculations missed their check against measurements, in every method. On 31 measured rates of molecules in water, ωB97M-V's barriers are 13 kJ/mol (17%) off on average, which is over a hundredfold in rate. It orders 49 of 53 clearly different pairs of molecules' rates rightly, but its differences are about as far off as the measured ones are large. Against 19 etch rates of Si, Ge and their compounds, each taken as one site's barrier, it's 27 kJ/mol (30%) off, and orders only 16 of 21 clear pairs rightly, so it doesn't predict selectivities. Its 22 activation energies are 30 kJ/mol (51%) too low on average. No molecule tested an oxidation, fluoride's attack on Si, or any bond of Si or Ge but Si–O, and nothing tested HfO₂, ZrO₂, a low-k film or any III–V compound but AlN. For bonds of Ge, ωB97M-V rightly makes SiGe slower than Si in TMAH, but with a barrier 40 kJ/mol (46%) too high. That of Ge in H₂O₂ is 57 (83%) too high, which wrongly makes it slower than Si there, though it really etches far faster. In our own tests, three new searches in place of the one, with an earlier and less thorough way of following them up, moved 102 barriers by 4 kJ/mol (6%) on average, 13 of them by over 10, and by at most 26. Converging and vibrating the structures again in a triple-zeta basis on every atom moved 21 smaller cases' barriers by 1.2 kJ/mol (1.4%) on average, and by at most 4. The forces leave out the grid's response. Adding it, on a finer grid, moved 34 structures' free energies by 0.3 kJ/mol on average (0.4% of a typical barrier), and by at most 3.", "separate_reactants": {"about": "The zero of every level is the cluster alone at 1 mol/L, and the etchant together with its waters at 1 mol/L, each in the continuum.", "cluster": {"centre": "Ge2", "centre's_charge": -0.08, "centre's_neighbours": [{"atoms": "Ge2–H8", "group": "H, which leaves", "length_ang": 1.547, "bond_order": 0.96, "charge": -0.06}, {"atoms": "Ge2–Si1", "group": "SiH₃", "length_ang": 2.39, "bond_order": 0.99, "charge": 0.45, "angle_from_the_leaving_atom": 109}, {"atoms": "Ge2–Si3", "group": "SiH₃", "length_ang": 2.39, "bond_order": 0.99, "charge": 0.45, "angle_from_the_leaving_atom": 109}, {"atoms": "Ge2–Ge4", "group": "GeH₃", "length_ang": 2.44, "bond_order": 0.99, "charge": 0.29, "angle_from_the_leaving_atom": 109}], "highest_filled_eV": -9.432, "lowest_empty_eV": 1.057}, "etchant_with_its_waters": {"molecules": "HF + 3 H₂O", "highest_filled_eV": -11.694}}, "mechanism": "direct: no adduct of the new group was found to lie on the path", "lowest_path_found": [{"point": "the reactants' complex", "molecules": "Ge₂Si₂H₁₀ + HF + 3 H₂O", "free_energy_at_25_C_kJ_per_mol": {"ωB97M-V": 30.9, "PBE0-D3(BJ)": 29.3, "r²SCAN-D4": 30.7, "LC-ωPBE-D3(BJ)": 28.9, "ωB97M-V in C-PCM": 44.5}, "energy_without_thermal_terms_by_ωB97M-V_kJ_per_mol": -22.7, "centre": "Ge2", "centre's_charge": -0.08, "centre's_neighbours": [{"atoms": "Ge2–H5", "group": "H, which leaves", "length_ang": 1.544, "bond_order": 0.96, "charge": -0.06}, {"atoms": "Ge2–Si1", "group": "SiH₃", "length_ang": 2.39, "bond_order": 1.0, "charge": 0.44, "angle_from_the_leaving_atom": 109}, {"atoms": "Ge2–Si3", "group": "SiH₃", "length_ang": 2.391, "bond_order": 0.99, "charge": 0.45, "angle_from_the_leaving_atom": 109}, {"atoms": "Ge2–Ge4", "group": "GeH₃", "length_ang": 2.442, "bond_order": 0.99, "charge": 0.28, "angle_from_the_leaving_atom": 109}]}, {"point": "saddle 1", "what": "Between the two ends of its descents, Ge2–F6 forms, Ge2–H5 breaks and H20 moves from O7 to H5.", "unstable_mode_per_cm": "1073i", "that_mode_mostly_changes": ["O7–H20", "H5–H20"], "free_energy_at_25_C_kJ_per_mol": {"ωB97M-V": 149.5, "PBE0-D3(BJ)": 146.2, "r²SCAN-D4": 135.5, "LC-ωPBE-D3(BJ)": 151.8, "ωB97M-V in C-PCM": 171.8}, "energy_without_thermal_terms_by_ωB97M-V_kJ_per_mol": 109.4, "centre": "Ge2", "centre's_charge": 0.19, "centre's_neighbours": [{"atoms": "Ge2–H5", "group": "H, which leaves", "length_ang": 1.786, "bond_order": 0.45, "charge": -0.21}, {"atoms": "Ge2–Si1", "group": "SiH₃", "length_ang": 2.388, "bond_order": 0.97, "charge": 0.47, "angle_from_the_leaving_atom": 91}, {"atoms": "Ge2–Si3", "group": "SiH₃", "length_ang": 2.385, "bond_order": 0.97, "charge": 0.46, "angle_from_the_leaving_atom": 95}, {"atoms": "Ge2–Ge4", "group": "GeH₃", "length_ang": 2.437, "bond_order": 0.97, "charge": 0.29, "angle_from_the_leaving_atom": 95}, {"atoms": "Ge2–F6", "group": "F", "length_ang": 2.131, "bond_order": 0.25, "charge": -0.69, "hydrogen_bonds_accepted": 1, "angle_from_the_leaving_atom": 176}], "other_changing_bonds": [{"atoms": "H5–H20", "length_ang": 1.023, "bond_order": 0.36}, {"atoms": "O7–H20", "length_ang": 1.216, "bond_order": 0.43}]}, {"point": "the products' complex", "molecules": "Ge₂Si₂H₉F + H₂ + 3 H₂O", "free_energy_at_25_C_kJ_per_mol": {"ωB97M-V": 19.4, "PBE0-D3(BJ)": 39.0, "r²SCAN-D4": 28.9, "LC-ωPBE-D3(BJ)": 27.7, "ωB97M-V in C-PCM": 27.8}, "energy_without_thermal_terms_by_ωB97M-V_kJ_per_mol": -3.9, "centre": "Ge2", "centre's_charge": 0.38, "centre's_neighbours": [{"atoms": "Ge2–H5", "group": "H₂, which leaves", "length_ang": 3.483, "bond_order": 0, "charge": -0.0}, {"atoms": "Ge2–Si1", "group": "SiH₃", "length_ang": 2.397, "bond_order": 0.97, "charge": 0.45}, {"atoms": "Ge2–Si3", "group": "SiH₃", "length_ang": 2.396, "bond_order": 0.97, "charge": 0.44}, {"atoms": "Ge2–Ge4", "group": "GeH₃", "length_ang": 2.445, "bond_order": 0.97, "charge": 0.29}, {"atoms": "Ge2–F6", "group": "F", "length_ang": 1.893, "bond_order": 0.48, "charge": -0.61, "hydrogen_bonds_accepted": 1}]}], "barrier": {"at_25_C_kJ_per_mol": {"ωB97M-V": 149.5, "PBE0-D3(BJ)": 146.2, "r²SCAN-D4": 135.5, "LC-ωPBE-D3(BJ)": 151.8, "ωB97M-V in C-PCM": 171.8}, "range_over_the_methods_kJ_per_mol": 36.3, "that_range_as_percent_of_ωB97M-V's_barrier": 24, "by_ωB97M-V_it_runs": "from the separate reactants to saddle 1", "its_parts_by_ωB97M-V_kJ_per_mol": {"energy_in_a_vacuum": 188.7, "the_continuum": -79.4, "zero_point_energy": -7.2, "thermal_enthalpy": 3.8, "minus_T_times_entropy": 43.5}, "the_same_rise_by_the_structures'_B3LYP-D4_kJ_per_mol": 147.0}, "rates": [{"celsius": 25, "barrier_by_ωB97M-V_kJ_per_mol": 149.5, "log10_of_the_rate_per_second_with_1_mol_per_L_of_etchant": {"ωB97M-V": -13.4, "PBE0-D3(BJ)": -12.8, "r²SCAN-D4": -10.9, "LC-ωPBE-D3(BJ)": -13.8, "ωB97M-V in C-PCM": -17.3}, "log10_of_the_dilute_rate_constant_from_the_separate_reactants_by_ωB97M-V_L_per_mol_s": -13.4}, {"celsius": 80, "barrier_by_ωB97M-V_kJ_per_mol": 158.2, "log10_of_the_rate_per_second_with_1_mol_per_L_of_etchant": {"ωB97M-V": -10.5, "PBE0-D3(BJ)": -10.0, "r²SCAN-D4": -8.5, "LC-ωPBE-D3(BJ)": -10.9, "ωB97M-V in C-PCM": -13.8}}], "net_reaction": {"about": "That bond's reaction with the neutral reagent, between separate molecules in the continuum with no explicit water, each at 1 mol/L but for water, which is pure. Against eight measured equilibria, ωB97M-V's net reactions are 28 kJ/mol (109%) too favourable for the four in which HF replaces a borate's OH, and 6 (47%) off on average for the rest. Against the NBS tables (Wagman et al., J. Phys. Chem. Ref. Data 11, Suppl. 2, 1982), ωB97M-V in SMD hydrates a lone HF 14 kJ/mol (43%) too weakly, and a water 4 kJ/mol (16%) too strongly, which by itself makes the side with HF too high.", "smiles": "F + [SiH3][GeH]([SiH3])[GeH3] >> [F][Ge]([SiH3])([SiH3])[GeH3] + [H][H]", "free_energy_at_25_C_kJ_per_mol": {"ωB97M-V": -18.3, "PBE0-D3(BJ)": -9.7, "r²SCAN-D4": -23.4, "LC-ωPBE-D3(BJ)": -12.1, "CCSD(T)": -9.3, "ωB97M-V in C-PCM": -18.7}, "energy_without_thermal_terms_by_ωB97M-V_kJ_per_mol": -12.4}, "starts_in_the_search": 10097, "series": ["Ge–H, with SiH₃ or GeH₃ on the centre, in which what changes is the number of GeH₃ groups on the centre", "Ge(GeH₃)(SiH₃)₂–H with each etchant"], "structures_ang": {"the separate cluster": ["Si 0.939 -1.906 0.818", "Ge -0.486 -0.023 0.448", "Si 0.721 2.012 0.784", "Ge -1.411 -0.095 -1.809", "H 0.193 -3.178 0.631", "H 1.500 -1.887 2.195", "H 2.068 -1.877 -0.148", "H -1.654 -0.079 1.461", "H 1.845 2.096 -0.185", "H -0.163 3.190 0.580", "H 1.283 2.078 2.159", "H -2.207 -1.397 -2.033", "H -0.274 -0.036 -2.849", "H -2.354 1.102 -2.052"], "the reactants' complex": ["Si -1.290 -1.709 -1.645", "Ge -0.081 0.309 -1.222", "Si -0.351 1.833 -3.045", "Ge 2.290 -0.169 -0.889", "H -0.637 0.971 0.057", "F -1.180 1.701 2.967", "O -2.022 -0.469 2.307", "O 0.373 -1.643 2.160", "O 1.468 0.822 2.720", "H -1.046 -2.702 -0.567", "H -0.848 -2.300 -2.936", "H -2.752 -1.448 -1.723", "H -1.784 2.181 -3.243", "H 0.158 1.215 -4.298", "H 0.406 3.089 -2.801", "H 2.486 -1.483 -0.104", "H 2.967 0.973 -0.101", "H 3.004 -0.309 -2.250", "H -1.572 0.803 2.676", "H -1.184 -0.997 2.170", "H -2.451 -0.420 1.437", "H 0.653 -1.943 1.281", "H 0.878 -0.807 2.316", "H 1.907 1.212 1.949", "H 0.608 1.286 2.785"], "saddle 1": ["Si -0.111 0.668 -2.995", "Ge -0.192 -0.003 -0.705", "Si -1.583 -1.820 -0.030", "Ge 0.759 1.463 0.994", "H 1.286 -0.987 -0.892", "F -1.995 1.129 -0.601", "O 2.319 -2.010 0.810", "O 0.816 -1.804 2.929", "O -2.025 3.735 -0.819", "H -0.057 2.151 -3.073", "H 1.074 0.115 -3.702", "H -1.337 0.204 -3.694", "H -2.654 -2.026 -1.040", "H -0.824 -3.091 0.115", "H -2.219 -1.500 1.274", "H 0.581 2.939 0.583", "H 2.260 1.190 1.216", "H 0.022 1.243 2.335", "H 0.163 -2.520 2.997", "H 1.749 -1.441 -0.101", "H 1.728 -1.917 1.633", "H 0.294 -0.984 2.955", "H -2.005 2.745 -0.735", "H -1.178 4.020 -0.445", "H 3.127 -1.497 0.990"], "the products' complex": ["Si 1.589 -0.929 2.096", "Ge 0.212 0.290 0.558", "Si -1.827 -0.748 -0.153", "Ge 1.380 1.738 -1.029", "H -1.797 2.467 -1.273", "F -0.487 1.606 1.725", "O -1.809 0.458 3.829", "O 1.197 -1.625 -0.967", "O 0.585 -1.029 -3.574", "H 1.435 -0.372 3.465", "H 3.015 -0.831 1.693", "H 1.188 -2.359 2.111", "H -1.960 -0.651 -1.628", "H -1.822 -2.181 0.237", "H -2.989 -0.079 0.484", "H 2.794 1.191 -1.300", "H 0.611 1.819 -2.363", "H 1.486 3.154 -0.430", "H -2.382 2.626 -0.812", "H -1.109 0.023 4.338", "H -1.335 0.906 3.097", "H 0.894 -2.527 -0.784", "H 0.971 -1.463 -1.916", "H -0.267 -1.412 -3.835", "H 0.426 -0.071 -3.568"]}, "run_times": ["search by a learned potential (OrbMol-v2) plus a model of solvation (25 atoms): 756 s on 32 vCPUs (AMD EPYC).", "convergence of saddles, with the descents to their ends, by B3LYP-D4 in C-PCM water, in PySCF (25 atoms): 769 s on 8 vCPUs (AMD EPYC).", "relaxation of the lowest candidates by B3LYP-D4 in C-PCM water, in PySCF, 2 runs (25 atoms): 464 to 471 s each on 8 vCPUs (AMD EPYC).", "vibrations by B3LYP-D4 in C-PCM water, in PySCF, 5 runs (14 to 25 atoms): 140 to 896 s each on 16 vCPUs (AMD EPYC, Intel Xeon).", "search by a learned potential (OrbMol-v2) plus a model of solvation, 3 runs (11 to 14 atoms): 28 to 238 s each on 16 vCPUs (AMD EPYC).", "relaxation of the lowest candidates by B3LYP-D4 in C-PCM water, in PySCF, 5 runs (2 to 14 atoms): 12 to 183 s each on 4 vCPUs (AMD EPYC).", "vibrations by B3LYP-D4 in C-PCM water, in PySCF, 3 runs (2 to 11 atoms): 4 to 113 s each on 4 vCPUs (AMD EPYC).", "search by a learned potential (OrbMol-v2) plus a model of solvation, 2 runs (2 atoms): 11 to 13 s each on 4 vCPUs (AMD EPYC).", "def2-TZVPD single points in PySCF, in four functionals in SMD water, and in ωB97M-V also in C-PCM and a vacuum, 8 runs (2 to 25 atoms): 5 to 965 s each on 4 vCPUs (AMD EPYC, Intel Xeon)."]}